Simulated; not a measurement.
{"formula": "Y3Mg3RhAu2", "space_group": "P-62m", "property": "electric field gradients and quadrupole couplings", "method": {"name": "r²SCAN", "program": "dft", "known_error": "These runs use's own PAW data, which differ from the ground state's."}, "notes": ["The gradients are for atoms at rest. Vzz is the tensor's principal value of largest size. A coupling is the size of eQVzz/h, for the isotope's tabulated quadrupole moment Q (Stone, IAEA, INDC(NDS)-0833, 2021).", "Spin–orbit coupling is left out, which can move the gradients at and beside Au. In our tests it moved some heavy elements' by next to nothing, and Bi's in Bi₂Se₃ by over half."], "caution": "Some of these results are doubtful; see the notes after them.", "values": {"sites": {"Y": {"Vzz_1e21_V_per_m2": -1.92, "asymmetry": 0.23}, "Mg": {"Vzz_1e21_V_per_m2": 0.81, "asymmetry": 0.38, "isotope": "25Mg", "quadrupole_coupling_size_MHz": 3.88, "highest_NQR_line_MHz": 1.13}, "Rh": {"Vzz_1e21_V_per_m2": 1.2, "asymmetry": 0.0}, "Au": {"Vzz_1e21_V_per_m2": 7.18, "asymmetry": 0.0, "Vzz_axis": "along c", "isotope": "197Au", "quadrupole_coupling_size_MHz": 95.0, "highest_NQR_line_MHz": 47.5}}}, "structure": {"cell": {"a": 7.414, "c": 4.176}, "sites": [["Y", "3f", 0.4027, 0, 0], ["Mg", "3g", 0.7621, 0, 0.5], ["Rh", "1a", 0, 0, 0], ["Au", "2d", "1/3", "2/3", 0.5]], "relaxed_in": "r²SCAN", "starting_structure": "a calculated one from the Open Quantum Materials Database"}, "ground_state": {"method": "r²SCAN", "program": "dft", "energy_above_hull_meV_per_atom": 21, "magnetic_order": "none"}, "notes_on_the_results": {"notes": ["By Löwdin's projections in the DFT code, Au's d orbitals hold 9.64 electrons, and dxy + dx²−y² − (dxz + dyz)/2 − dz² is +0.03, with z along the axis of Vzz. These counts move charge from anions to cations, so they compare only between sites with like neighbours, and to about 0.03 electron. A positive imbalance makes Vzz more positive, but uneven p orbitals, which aren't counted, often outweigh it.", "The gradient at Au is less sure than the known error says. Those of linear gold(I) were 11 to 38% too small, and those of square-planar gold(III) up to 1.9 mm/s off, most of all where the measured one is near zero.", "At Y, Mg and Rh, a coarser mesh of k-points may change the gradient by up to a quarter, or by 0.04 × 10²¹ V/m² where it is small."]}, "run_times": {"this_property": ["r²SCAN single point with electric field gradients (9 atoms, 2,420 k-points): 3.8 min on 4 vCPUs (Intel Xeon).", "r²SCAN single point with electric field gradients on a coarser k-mesh as a check (9 atoms, 1,215 k-points): 86 s on 4 vCPUs (Intel Xeon).", "r²SCAN single point (9 atoms, 588 k-points): 30 s on 4 vCPUs (AMD EPYC).", "Together these used 23 vCPU-minutes."]}}